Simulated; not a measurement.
{"series": "On MgF₂(110), a compound of Al hands one Cl to one Mg atom, and leaves with one of the surface's halogen atoms", "what_changes": "the ligands that stay", "about": "These values are gathered from the members' own records, and the series may have further members that aren't given here. A pair of members is compared in the methods that have both. The methods disagree on it if two put it in opposite orders, each by more than any stated margin, and it's otherwise too close to tell if one is within that margin. Signs are counted likewise. A percentage is null where the mean size is within the margin. Agreement between methods doesn't show that they're right.", "quantities": [{"quantity": "the largest rise on the whole way from the reactants to the products, any desorption included, in eV", "methods_and_checks": ["A model of a step in thermal atomic layer etching. Materials and reagents are varied systematically, so this pair needn't be a known or workable etch. A star marks what is bound to the surface. Each gas is the one written molecule, though some would condense or form dimers, as those of Al and Ga do strongly. Plane-wave PAW DFT on slabs in the DFT code, with no zero-point terms. A learned potential proposed the structures, r²SCAN+rVV10 converged them, and any other method is a single point on those. This sort missed our check against the temperatures at which chlorosilanes begin to exchange Cl for F on fluoride powders, which tests only an order. Over 14 cases, the path's highest point over the free reagent in r²SCAN+rVV10 put 16 of 22 like pairs (73%) in the measured order, where the mark was 75% and chance gives 50%. No other reagent or sort of surface was tested. Si(CH₃)₄, which doesn't react, lay above SiCl₄ on 5 of the 5 fluorides that have both values, where the mark was 5 of 6. No single step's measured barrier was found. RPBE has no dispersion term, so can put a state that dispersion binds, as it does a large adsorbed molecule, far too high. The methods' agreement is therefore also counted without it. A search with twice the effort and another seed led DFT to a highest saddle or a product over 0.1 eV lower in 8 of 28 repeated cases (by up to 1.19 eV), and to another sort of outcome in 3. On bare oxides alone, it found a lower one in 4 of 7. "], "members": [{"member": "AlCl(CH₃)₂", "note": "F* + AlCl(CH₃)₂ → Cl* + AlF(CH₃)₂. Al goes to a bridging F that isn't bonded to that Mg atom. Once the gas had left, the ligand moved to another atom. The path was followed only to where the leaving halogen is still bonded to the surface, so a saddle may follow, and the rise may be larger. In r²SCAN+rVV10 it is the leaving molecule's desorption (with any later settling of the surface), after the exchange, from the most strongly bound state that a separate search found, into which no path was calculated. Along the path alone it's 2.10 eV. No saddle was found on its path. Its own record lists a doubt.", "r²SCAN+rVV10": 2.29, "HSE06-D3(BJ)": 2.24, "rev-vdW-DF2": 1.95, "RPBE": 1.19, "ωB97M-V": 2.2}, {"member": "AlCl₂(CH₃)", "note": "F* + AlCl₂(CH₃) → Cl* + AlFCl(CH₃). Al goes to a bridging F that isn't bonded to that Mg atom. Once the gas had left, the ligand moved to another atom. The path was followed only to where the leaving halogen is still bonded to the surface, so a saddle may follow, and the rise may be larger. In r²SCAN+rVV10 it is the leaving molecule's desorption (with any later settling of the surface), after the exchange, from the most strongly bound state that a separate search found, into which no path was calculated. Along the path alone it's 2.45 eV. No saddle was found on its path. Its own record lists a doubt.", "r²SCAN+rVV10": 2.59, "HSE06-D3(BJ)": 2.5, "rev-vdW-DF2": 2.19, "RPBE": 1.24, "ωB97M-V": 2.51}, {"member": "AlCl₃", "note": "F* + AlCl₃ → Cl* + AlFCl₂. Al goes to a bridging F that isn't bonded to that Mg atom. Once the gas had left, the ligand moved to another atom. The path was followed only to where the leaving halogen is still bonded to the surface, so a saddle may follow, and the rise may be larger. In r²SCAN+rVV10 it is the leaving molecule's desorption (with any later settling of the surface), after the exchange, from the most strongly bound state that a separate search found, into which no path was calculated. Along the path alone it's 2.58 eV. No saddle was found on its path. Its own record lists a doubt.", "r²SCAN+rVV10": 2.86, "HSE06-D3(BJ)": 2.77, "rev-vdW-DF2": 2.38, "RPBE": 1.29, "ωB97M-V": 2.78}], "agreement": {"margin": 0.03, "all methods but RPBE": {"on_each_member's_sign": {"agree": 3, "disagree": 0}, "on_each_pair's_order": {"agree": 3, "disagree": 0}}, "all methods": {"on_each_member's_sign": {"agree": 3, "disagree": 0}, "on_each_pair's_order": {"agree": 3, "disagree": 0}}, "HSE06-D3(BJ) against r²SCAN+rVV10": {"on_each_member's_sign": {"agree": 3, "disagree": 0}, "on_each_pair's_order": {"agree": 3, "disagree": 0}, "mean_difference": -0.0767, "mean_absolute_difference_as_percent_of_the_mean_size": 3.0, "mean_absolute_difference_in_changes_between_members_as_percent_of_their_mean_size": 7.0}, "rev-vdW-DF2 against r²SCAN+rVV10": {"on_each_member's_sign": {"agree": 3, "disagree": 0}, "on_each_pair's_order": {"agree": 3, "disagree": 0}, "mean_difference": -0.407, "mean_absolute_difference_as_percent_of_the_mean_size": 15.8, "mean_absolute_difference_in_changes_between_members_as_percent_of_their_mean_size": 24.6}, "ωB97M-V against r²SCAN+rVV10": {"on_each_member's_sign": {"agree": 3, "disagree": 0}, "on_each_pair's_order": {"agree": 3, "disagree": 0}, "mean_difference": -0.0833, "mean_absolute_difference_as_percent_of_the_mean_size": 3.2, "mean_absolute_difference_in_changes_between_members_as_percent_of_their_mean_size": 1.8}, "RPBE against r²SCAN+rVV10": {"on_each_member's_sign": {"agree": 3, "disagree": 0}, "on_each_pair's_order": {"agree": 3, "disagree": 0}, "mean_difference": -1.34, "mean_absolute_difference_as_percent_of_the_mean_size": 51.9, "mean_absolute_difference_in_changes_between_members_as_percent_of_their_mean_size": 82.5}}}, {"quantity": "the adsorption energy, in eV", "methods_and_checks": ["A model of a step in thermal atomic layer etching. Materials and reagents are varied systematically, so this pair needn't be a known or workable etch. A star marks what is bound to the surface. Each gas is the one written molecule, though some would condense or form dimers, as those of Al and Ga do strongly. Plane-wave PAW DFT on slabs in the DFT code, with no zero-point terms. A learned potential proposed the structures, r²SCAN+rVV10 converged them, and any other method is a single point on those. This sort missed our check against the temperatures at which chlorosilanes begin to exchange Cl for F on fluoride powders, which tests only an order. Over 14 cases, the path's highest point over the free reagent in r²SCAN+rVV10 put 16 of 22 like pairs (73%) in the measured order, where the mark was 75% and chance gives 50%. No other reagent or sort of surface was tested. Si(CH₃)₄, which doesn't react, lay above SiCl₄ on 5 of the 5 fluorides that have both values, where the mark was 5 of 6. No single step's measured barrier was found. RPBE has no dispersion term, so can put a state that dispersion binds, as it does a large adsorbed molecule, far too high. The methods' agreement is therefore also counted without it. A search with twice the effort and another seed led DFT to a highest saddle or a product over 0.1 eV lower in 8 of 28 repeated cases (by up to 1.19 eV), and to another sort of outcome in 3. On bare oxides alone, it found a lower one in 4 of 7. "], "members": [{"member": "AlCl(CH₃)₂", "note": "F* + AlCl(CH₃)₂ → Cl* + AlF(CH₃)₂. The gas is bound as an adduct, by its Al to the surface's F. Once the gas had left, the ligand moved to another atom. Its own record lists a doubt.", "r²SCAN+rVV10": -1.97, "HSE06-D3(BJ)": -1.99, "rev-vdW-DF2": -1.68, "RPBE": -0.87, "ωB97M-V": -1.91}, {"member": "AlCl₂(CH₃)", "note": "F* + AlCl₂(CH₃) → Cl* + AlFCl(CH₃). The gas is bound as an adduct, by its Al to the surface's F. Once the gas had left, the ligand moved to another atom. Its own record lists a doubt.", "r²SCAN+rVV10": -2.34, "HSE06-D3(BJ)": -2.31, "rev-vdW-DF2": -1.93, "RPBE": -0.8, "ωB97M-V": -2.3}, {"member": "AlCl₃", "note": "F* + AlCl₃ → Cl* + AlFCl₂. The gas is bound as an adduct, by its Al to the surface's F. Once the gas had left, the ligand moved to another atom. Its own record lists a doubt.", "r²SCAN+rVV10": -2.46, "HSE06-D3(BJ)": -2.45, "rev-vdW-DF2": -2.02, "RPBE": -0.87, "ωB97M-V": -2.42}], "agreement": {"margin": 0.03, "all methods but RPBE": {"on_each_member's_sign": {"agree": 3, "disagree": 0}, "on_each_pair's_order": {"agree": 3, "disagree": 0}}, "all methods": {"on_each_member's_sign": {"agree": 3, "disagree": 0}, "on_each_pair's_order": {"agree": 1, "disagree": 1, "too_close_to_tell": 1}}, "HSE06-D3(BJ) against r²SCAN+rVV10": {"on_each_member's_sign": {"agree": 3, "disagree": 0}, "on_each_pair's_order": {"agree": 3, "disagree": 0}, "mean_difference": 0.00667, "mean_absolute_difference_as_percent_of_the_mean_size": 0.9, "mean_absolute_difference_in_changes_between_members_as_percent_of_their_mean_size": 10.2}, "rev-vdW-DF2 against r²SCAN+rVV10": {"on_each_member's_sign": {"agree": 3, "disagree": 0}, "on_each_pair's_order": {"agree": 3, "disagree": 0}, "mean_difference": 0.38, "mean_absolute_difference_as_percent_of_the_mean_size": 16.8, "mean_absolute_difference_in_changes_between_members_as_percent_of_their_mean_size": 30.6}, "ωB97M-V against r²SCAN+rVV10": {"on_each_member's_sign": {"agree": 3, "disagree": 0}, "on_each_pair's_order": {"agree": 3, "disagree": 0}, "mean_difference": 0.0467, "mean_absolute_difference_as_percent_of_the_mean_size": 2.1, "mean_absolute_difference_in_changes_between_members_as_percent_of_their_mean_size": 4.1}, "RPBE against r²SCAN+rVV10": {"on_each_member's_sign": {"agree": 3, "disagree": 0}, "on_each_pair's_order": {"agree": 1, "disagree": 1, "too_close_to_tell": 1}, "mean_difference": 1.41, "mean_absolute_difference_as_percent_of_the_mean_size": 62.5, "mean_absolute_difference_in_changes_between_members_as_percent_of_their_mean_size": 100.0}}}, {"quantity": "the reaction energy, in eV", "methods_and_checks": ["A model of a step in thermal atomic layer etching. Materials and reagents are varied systematically, so this pair needn't be a known or workable etch. A star marks what is bound to the surface. Each gas is the one written molecule, though some would condense or form dimers, as those of Al and Ga do strongly. Plane-wave PAW DFT on slabs in the DFT code, with no zero-point terms. A learned potential proposed the structures, r²SCAN+rVV10 converged them, and any other method is a single point on those. This sort missed our check against the temperatures at which chlorosilanes begin to exchange Cl for F on fluoride powders, which tests only an order. Over 14 cases, the path's highest point over the free reagent in r²SCAN+rVV10 put 16 of 22 like pairs (73%) in the measured order, where the mark was 75% and chance gives 50%. No other reagent or sort of surface was tested. Si(CH₃)₄, which doesn't react, lay above SiCl₄ on 5 of the 5 fluorides that have both values, where the mark was 5 of 6. No single step's measured barrier was found. RPBE has no dispersion term, so can put a state that dispersion binds, as it does a large adsorbed molecule, far too high. The methods' agreement is therefore also counted without it. A search with twice the effort and another seed led DFT to a highest saddle or a product over 0.1 eV lower in 8 of 28 repeated cases (by up to 1.19 eV), and to another sort of outcome in 3. On bare oxides alone, it found a lower one in 4 of 7. "], "members": [{"member": "AlCl(CH₃)₂", "note": "F* + AlCl(CH₃)₂ → Cl* + AlF(CH₃)₂. Once the gas had left, the ligand moved to another atom. A first search with the ligand held on the reacting atom put it 0.5 eV higher in r²SCAN+rVV10. Its own record lists a doubt.", "r²SCAN+rVV10": 0.13, "HSE06-D3(BJ)": 0.08, "rev-vdW-DF2": 0.17, "RPBE": 0.32, "ωB97M-V": 0.1}, {"member": "AlCl₂(CH₃)", "note": "F* + AlCl₂(CH₃) → Cl* + AlFCl(CH₃). Once the gas had left, the ligand moved to another atom. A first search with the ligand held on the reacting atom put it 0.5 eV higher in r²SCAN+rVV10. Its own record lists a doubt.", "r²SCAN+rVV10": 0.11, "HSE06-D3(BJ)": 0.06, "rev-vdW-DF2": 0.16, "RPBE": 0.3, "ωB97M-V": 0.08}, {"member": "AlCl₃", "note": "F* + AlCl₃ → Cl* + AlFCl₂. Once the gas had left, the ligand moved to another atom. A first search with the ligand held on the reacting atom put it 0.5 eV higher in r²SCAN+rVV10. Its own record lists a doubt.", "r²SCAN+rVV10": 0.12, "HSE06-D3(BJ)": 0.07, "rev-vdW-DF2": 0.17, "RPBE": 0.31, "ωB97M-V": 0.09}], "agreement": {"margin": 0.03, "all methods but RPBE": {"on_each_member's_sign": {"agree": 3, "disagree": 0}, "on_each_pair's_order": {"agree": 0, "disagree": 0, "too_close_to_tell": 3}}, "all methods": {"on_each_member's_sign": {"agree": 3, "disagree": 0}, "on_each_pair's_order": {"agree": 0, "disagree": 0, "too_close_to_tell": 3}}, "HSE06-D3(BJ) against r²SCAN+rVV10": {"on_each_member's_sign": {"agree": 3, "disagree": 0}, "on_each_pair's_order": {"agree": 0, "disagree": 0, "too_close_to_tell": 3}, "mean_difference": -0.05, "mean_absolute_difference_as_percent_of_the_mean_size": 41.7, "mean_absolute_difference_in_changes_between_members_as_percent_of_their_mean_size": null}, "rev-vdW-DF2 against r²SCAN+rVV10": {"on_each_member's_sign": {"agree": 3, "disagree": 0}, "on_each_pair's_order": {"agree": 0, "disagree": 0, "too_close_to_tell": 3}, "mean_difference": 0.0467, "mean_absolute_difference_as_percent_of_the_mean_size": 38.9, "mean_absolute_difference_in_changes_between_members_as_percent_of_their_mean_size": null}, "ωB97M-V against r²SCAN+rVV10": {"on_each_member's_sign": {"agree": 3, "disagree": 0}, "on_each_pair's_order": {"agree": 0, "disagree": 0, "too_close_to_tell": 3}, "mean_difference": -0.03, "mean_absolute_difference_as_percent_of_the_mean_size": 25.0, "mean_absolute_difference_in_changes_between_members_as_percent_of_their_mean_size": null}, "RPBE against r²SCAN+rVV10": {"on_each_member's_sign": {"agree": 3, "disagree": 0}, "on_each_pair's_order": {"agree": 0, "disagree": 0, "too_close_to_tell": 3}, "mean_difference": 0.19, "mean_absolute_difference_as_percent_of_the_mean_size": 158.3, "mean_absolute_difference_in_changes_between_members_as_percent_of_their_mean_size": null}}}]}